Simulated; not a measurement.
{"formula": "Zr3AuZn8", "space_group": "R3m", "property": "electric field gradients and quadrupole couplings", "method": {"name": "r²SCAN", "program": "dft", "known_error": "These runs use the DFT code's usual PAW data, as the ground state did."}, "notes": ["The gradients are for atoms at rest. Vzz is the tensor's principal value of largest size. A coupling is the size of eQVzz/h, for the isotope's tabulated quadrupole moment Q (Stone, IAEA, INDC(NDS)-0833, 2021). A site's number counts its element's sites in the structure's order.", "Spin–orbit coupling is left out, which can move the gradients at and beside Au. In our tests it moved some heavy elements' by next to nothing, and Bi's in Bi₂Se₃ by over half.", "The gradients are those of the magnetic state, whose order, uneven filling of the orbitals or slight distortion can give a site a gradient or an asymmetry that the structure's symmetry forbids. Where it makes a site's atoms differ, the largest is given. An NQR line leaves out the hyperfine field of that order, which would split it.", "The remaining notes are on the crystal's structure and ground state.", "r²SCAN can give a metal moments that are too large, or that the real one lacks, and can choose the wrong order."], "structure": {"cell": {"a": 5.135, "c": 25.327}, "sites": [["Zr", "3a", 0, 0, 0], ["Zr", "3a", 0, 0, 0.1266], ["Zr", "3a", 0, 0, 0.5051], ["Au", "3a", 0, 0, 0.6279], ["Zn", "3a", 0, 0, 0.315], ["Zn", "3a", 0, 0, 0.8144], ["Zn", "9b", 0.1651, 0.8349, 0.3984], ["Zn", "9b", 0.1663, 0.8337, 0.8974]], "relaxed_in": "r²SCAN", "starting_structure": "a calculated one from the Alexandria database"}, "values": {"sites": {"Zr1": {"Vzz_1e21_V_per_m2": -4.94, "asymmetry": 0.0, "isotope": "91Zr", "quadrupole_coupling_size_MHz": 21.0, "highest_NQR_line_MHz": 6.3}, "Zr2": {"Vzz_1e21_V_per_m2": -0.99, "asymmetry": 0.0, "isotope": "91Zr", "quadrupole_coupling_size_MHz": 4.22, "highest_NQR_line_MHz": 1.27}, "Zr3": {"Vzz_1e21_V_per_m2": 4.01, "asymmetry": 0.0, "isotope": "91Zr", "quadrupole_coupling_size_MHz": 17.1, "highest_NQR_line_MHz": 5.12}, "Au": {"Vzz_1e21_V_per_m2": -0.61, "asymmetry": 0.0, "Vzz_axis": "along c (towards a neighbouring Zr)", "isotope": "197Au", "quadrupole_coupling_size_MHz": 8.13, "highest_NQR_line_MHz": 4.07}, "Zn1": {"Vzz_1e21_V_per_m2": -2.93, "asymmetry": 0.0, "isotope": "67Zn", "quadrupole_coupling_size_MHz": 8.63, "highest_NQR_line_MHz": 2.59}, "Zn2": {"Vzz_1e21_V_per_m2": 3.92, "asymmetry": 0.0, "isotope": "67Zn", "quadrupole_coupling_size_MHz": 11.6, "highest_NQR_line_MHz": 3.47}, "Zn3": {"Vzz_1e21_V_per_m2": -3.57, "asymmetry": 0.74, "isotope": "67Zn", "quadrupole_coupling_size_MHz": 10.5, "highest_NQR_line_MHz": 2.91}, "Zn4": {"Vzz_1e21_V_per_m2": -3.51, "asymmetry": 0.69, "isotope": "67Zn", "quadrupole_coupling_size_MHz": 10.4, "highest_NQR_line_MHz": 2.88}}}, "ground_state": {"method": "r²SCAN", "program": "dft", "energy_above_hull_meV_per_atom": 53, "magnetic_order": "ferromagnetic"}, "notes_on_the_results": {"notes": ["By Löwdin's projections in the DFT code, Au's d orbitals hold 9.68 electrons, and dxy + dx²−y² − (dxz + dyz)/2 − dz² is 0.00, with z along the axis of Vzz. These counts move charge from anions to cations, so they compare only between sites with like neighbours, and to about 0.03 electron. A positive imbalance makes Vzz more positive, but uneven p orbitals, which aren't counted, often outweigh it.", "The gradient at Au is less sure than the known error says. Those of linear gold(I) were 11 to 38% too small, and those of square-planar gold(III) up to 1.9 mm/s off, most of all where the measured one is near zero.", "At Zr1, Zr2, Zr3, Zn1, Zn2, Zn3 and Zn4, a coarser mesh of k-points may change the gradient by up to a quarter, or by 0.04 × 10²¹ V/m² where it is small."]}, "run_times": {"this_property": ["r²SCAN single point with electric field gradients (12 atoms, 1,323 k-points, spin-polarised): 82 s on 16 vCPUs (Intel Xeon).", "r²SCAN single point with electric field gradients on a coarser k-mesh as a check (12 atoms, 500 k-points, spin-polarised): 79 s on 4 vCPUs (Intel Xeon).", "r²SCAN single point (12 atoms, 512 k-points, spin-polarised): 54 s on 16 vCPUs (AMD EPYC).", "Together these used 42 vCPU-minutes."]}}